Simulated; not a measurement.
{"formula": "ZnInTiF6", "space_group": "C2/c", "property": "a calculation that gave no result", "of": {"calculation": "magnetocrystalline anisotropy", "settings": {"functional": "r2SCAN", "self-consistent": false}}, "method": {"name": "magnetocrystalline anisotropy, for the crystal as relaxed in r²SCAN+U (U = 1.4 eV on Ti)", "program": "dft"}, "notes": ["The remaining notes are on the crystal's structure and ground state.", "In our tests on five chlorides and bromides, the gap in r²SCAN with a U was up to 1.5 eV too narrow. We have tested no fluoride, whose gap may be several eV too narrow.", "r²SCAN+U can choose the wrong magnetic order, or give one to a crystal that really has none.", "A U can give moments to a compound with one d electron that really has none, as it does the metal SrVO₃, and VO₂, whose ions really pair.", "With a U, an order of the d orbitals can distort a crystal far more than it really does."], "caution": "The crystal's structure or ground state is in some doubt; see the notes after the results.", "structure": {"cell": {"a": 5.43, "b": 9.421, "c": 11.662, "beta": 90.11}, "sites": [["Zn", "4e", 0, 0.3299, 0.25], ["In", "4a", 0, 0, 0], ["Ti", "4e", 0, 0.6647, 0.25], ["F", "8f", 0.1206, 0.4985, 0.6591], ["F", "8f", 0.1806, 0.1927, 0.6584], ["F", "8f", 0.1924, 0.1884, 0.156]], "relaxed_in": "r²SCAN+U (U = 1.4 eV on Ti)", "starting_structure": "a calculated one from the Alexandria database"}, "ground_state": {"method": "r²SCAN+U", "program": "dft", "energy_above_hull_meV_per_atom": 56, "magnetic_order": "ferromagnetic", "kind_of_order_is_decided_in_this_method": false}, "notes_on_the_results": {"notes": ["The anisotropy is not settled, since second variation couldn't be solved, and self-consistent runs alone aren't made for an order of so low a symmetry. The finest k-mesh has 75 points, with a smearing of 0.05 eV.", "The remaining notes are on the crystal's structure and ground state.", "The crystal's relaxation began in space group P-31c with 18 atoms in the primitive cell, and didn't keep that symmetry.", "The magnetic order is undecided, since the lowest states are too close to rank with confidence."]}, "run_times": {"this_calculation": ["r²SCAN single point with force-theorem magnetic anisotropy, stopped by an error (18 atoms, 30 k-points, spin-polarised): 27 s on 16 vCPUs (AMD EPYC).", "r²SCAN single point (18 atoms, 30 k-points, spin-polarised): 48 s on 4 vCPUs (AMD EPYC).", "r²SCAN single point (18 atoms, 75 k-points, spin-polarised): 25 s on 16 vCPUs (AMD EPYC).", "pymatgen, Ewald sums of magnetic dipoles: 2 s on 4 vCPUs (AMD EPYC).", "Together these used 17 vCPU-minutes."]}}